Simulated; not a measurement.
{"formula": "Bi3NbO7", "space_group": "C222_1", "property": "Seebeck coefficient against doping and temperature", "of": {"carriers": "electrons"}, "method": {"name": "Boltzmann equation at a constant relaxation time, on HSE06's bands with spin–orbit coupling, as our own script fitted them to its levels and r²SCAN's", "program": "The DFT code and BoltzTraP2 26.3.1"}, "notes": ["BoltzTraP2 interpolated the bands from 183 k-points that symmetry leaves distinct, and misses further points near the edges by about 2 meV.", "Each mass is that of one parabolic band with as many electrons and the same conductivity or Seebeck coefficient.", "The values without an axis are for grains of all orientations side by side.", "While one sign of carrier conducts, the coefficient depends on how the relaxation time changes with energy, and not on its length. The second set of values has scattering in proportion to the density of states, which in doped crystals missed measurements by more, nearly always falling short, and sometimes had the wrong sign.", "Doping only moves the Fermi level in the static crystal's bands, which is crude at 10²¹ per cm³. Phonon drag and polarons are left out, and whether the crystal can be so doped or so heated isn't calculated.", "The remaining notes are on the crystal's structure and ground state.", "With spin–orbit coupling a gap in r²SCAN is usually too narrow, so it needn't be nearer the real one than the gap without."], "caution": "Some of these results are doubtful; see the notes after them.", "structure": {"cell": {"a": 7.881, "b": 10.914, "c": 7.612}, "sites": [["Bi", "4a", 0.049, 0, 0], ["Bi", "8c", 0.2381, 0.2564, 0.7586], ["Nb", "4a", 0.5067, 0, 0], ["O", "4b", 0, 0.1354, 0.25], ["O", "4b", 0, 0.5543, 0.25], ["O", "4b", 0, 0.8622, 0.25], ["O", "8c", 0.1601, 0.3701, 0.0537], ["O", "8c", 0.2039, 0.3849, 0.4616]], "relaxed_in": "r²SCAN", "starting_structure": "a calculated one from the Alexandria database"}, "values": {"net_doping_per_cm3": [1e+18, 1e+19, 1e+20, 1e+21], "seebeck_coefficient_microvolt_per_K": {"300 K": [-472, -282, -145, -70], "600 K": [-636, -440, -258, -115], "900 K": [-714, -516, -322, -149]}, "seebeck_coefficient_with_scattering_by_density_of_states_microvolt_per_K": {"300 K": [-384, -191, -23, -3], "600 K": [-507, -310, -124, -17], "900 K": [-589, -391, -199, -50]}, "seebeck_coefficient_by_axis_microvolt_per_K": {"a": {"300 K": [-458, -268, -126, -49], "600 K": [-607, -410, -228, -92], "900 K": [-687, -489, -297, -131]}, "b": {"300 K": [-479, -290, -157, -68], "600 K": [-644, -447, -263, -110], "900 K": [-711, -513, -318, -137]}, "c": {"300 K": [-476, -286, -148, -82], "600 K": [-649, -453, -271, -131], "900 K": [-732, -534, -341, -168]}}, "conductivity_over_relaxation_time_1e18_per_ohm_m_s": {"300 K": [0.036, 0.35, 2.8, 15], "600 K": [0.021, 0.21, 1.9, 13], "900 K": [0.014, 0.14, 1.4, 11]}, "conductivity_over_relaxation_time_by_axis_1e18_per_ohm_m_s": {"a": {"300 K": [0.033, 0.31, 2.3, 8.6], "600 K": [0.016, 0.16, 1.4, 7.3], "900 K": [0.0095, 0.095, 0.89, 6.1]}, "b": {"300 K": [0.038, 0.37, 3.1, 18], "600 K": [0.024, 0.24, 2.2, 15], "900 K": [0.017, 0.17, 1.6, 12]}, "c": {"300 K": [0.037, 0.36, 3.0, 17], "600 K": [0.023, 0.23, 2.1, 16], "900 K": [0.017, 0.17, 1.6, 14]}}, "fermi_level_above_the_conduction_band_bottom_eV": {"300 K": [-0.07, -0.01, 0.07, 0.19], "600 K": [-0.24, -0.12, 0.01, 0.17], "900 K": [-0.44, -0.26, -0.08, 0.13]}, "conductivity_mass_in_electron_masses": {"300 K": [0.79, 0.81, 1.0, 1.9], "600 K": [1.3, 1.4, 1.5, 2.2], "900 K": [2.0, 2.0, 2.0, 2.6]}, "seebeck_mass_in_electron_masses": {"300 K": [0.85, 0.88, 1.3, 2.4], "600 K": [1.5, 1.5, 1.7, 2.1], "900 K": [1.8, 1.8, 1.9, 2.0]}, "highest_power_factor_over_relaxation_time_1e10_W_per_m_K2_s": {"300 K": 7.5, "600 K": 18, "900 K": 24}, "doping_at_that_power_factor_per_cm3": {"300 K": 5e+20, "600 K": 6e+20, "900 K": 7e+20}, "seebeck_coefficient_at_that_power_factor_microvolt_per_K": {"300 K": -89, "600 K": -148, "900 K": -171}, "with_a_coefficient_of_at_least_100_microvolt_per_K": {"highest_power_factor_over_relaxation_time_1e10_W_per_m_K2_s": {"300 K": 7.4}, "doping_at_that_power_factor_per_cm3": {"300 K": 4e+20}, "seebeck_coefficient_at_that_power_factor_microvolt_per_K": {"300 K": -101}}, "gap_of_these_bands_eV": 2.85}, "ground_state": {"method": "r²SCAN", "program": "dft", "energy_above_hull_meV_per_atom": 17, "magnetic_order": "none"}, "notes_on_the_results": {"notes": ["The bands are r²SCAN's, corrected by a fit to HSE06's own levels at 38 k-points. Near the edges the fit misses a point that is left out of it by about 5 meV, on average.", "The bands have a gap of 2.85 eV, against a gap of 2.19 eV in r²SCAN with spin–orbit coupling.", "Within 0.3 eV of their bottom, the conduction bands have minima at the zone-boundary point k = (0, 1, 0) (one valley), at a point near k = (0.47, 0, 0.25) (4 valleys, in one spin–orbit branch, 0.09 eV higher), at Γ (one valley, in one spin–orbit branch, 0.18 eV higher) and at a point near k = (0, 0.77, 0) (2 valleys, in one spin–orbit branch, 0.26 eV higher). Here k is in the reciprocal axes of the conventional cell. Valleys with a barrier of under 15 meV between them count as one. Where the coupling parts the spins, a valley that is named for a point may lie beside it.", "The highest power factor is sought among the dopings of 10¹⁷ to 10²¹ per cm³ that give the coefficient the carriers' own sign, and leave the Fermi level within 0.5 eV of the gap. At 300 K its coefficient is under 100 μV/K in size, so the carriers' own conduction of heat would leave a poor thermoelectric.", "The remaining notes are on the crystal's structure and ground state.", "The crystal lies 17 meV per atom above another structure of this formula, one built by analogy with a form of Sm₃NbO₇, in space group P-1.", "Without spin–orbit coupling, a wide gap in r²SCAN of an oxide of Bi is typically within about 10% of the measured edge of absorption."], "on_the_method": {"known_error": "In our only tests with gaps over 1 eV in r²SCAN, on three oxides and TiCoSb, whose gaps reach 2.2 eV, it fell short of all 14 measured coefficients, typically by a third."}}, "run_times": {"this_property": ["r²SCAN+SOC single point with band energies, 6 runs (22 atoms, 36 k-points): from 28 s (bands at 8 k-points) to 90 s (bands at 66 k-points) on 16 vCPUs (AMD EPYC), summing to 6.6 min.", "Gaussian-process model of a hybrid's correction to the bands, 3 runs: 1 to 2 s each on 4 vCPUs (AMD EPYC), summing to 5 s.", "HSE06+SOC single point with band energies, 5 runs (22 atoms, 3×3×3 k-mesh, bands at 6 k-points, light settings): 3.2 to 4.2 min each on 32 vCPUs (AMD EPYC), summing to 18 min.", "BoltzTraP2, band interpolation and Boltzmann transport (22 atoms, 24 bands, 183 irreducible k-points): 5 s on 4 vCPUs (AMD EPYC).", "BoltzTraP2, band interpolation and search for valleys (22 atoms, 24 bands, 183 irreducible k-points): 2 s on 4 vCPUs (AMD EPYC).", "Together these used 11 vCPU-hours."]}}